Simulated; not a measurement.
{"conductor": "Ta (bcc)", "space_group": "Im-3m (229)", "shape": "a free-standing (100) film", "atoms_in_the_bare_cut's_repeat": "Ta7", "nominal_thickness_nm_at_r²SCAN's_lattice": 1.16, "series": ["The (100) films of Ta (bcc)", "Conductors' bare films of about 1.15 nm in thickness"], "about": "The ballistic conductance counts the channels that are open along the current, with the atoms at rest. It's the most that this perfect periodic structure could pass, with ideal contacts, and isn't a resistivity: a real line conducts far less once it's longer than a mean free path, and roughness can scatter its surface's states most.", "method": "Plane-wave PAW DFT in VASP, in r²SCAN, PBEsol, RPBE and PBEsol+SOC, at 450 eV, with the datasets Ta_pv, about 15 Å of vacuum and no dipole correction. The structure is r²SCAN's, and in PBEsol and RPBE it's scaled evenly to that method's own bulk volume, without being relaxed again. PBEsol+SOC adds spin–orbit coupling to PBEsol's converged potential, without further self-consistency. The self-consistent run, which gives the work function, has a Gaussian smearing of 0.06 eV, and k-points that span 60 Å or more. In its fixed potential we took the bands and their slopes at 769 k-points in r²SCAN, on a mesh that is 3 times as fine near the Fermi level. Our own script then continued each level linearly across its cell of that mesh, found the chemical potential at 300 K, and averaged the number of open channels over the electrons' energies. The bulk's values are calculated likewise, along the same direction. The nominal thickness is that of a layer that holds the conductor's atoms at the bulk's mean volume for an atom. The excess energy is at 0 K, over as much of the bulk crystal as its atoms make. 1 fΩ m² is 10⁻¹⁵ Ω m², and one quantum is 77.5 µS.", "structure_found_by": "It's a flat cut through the crystal. It keeps r²SCAN's bulk lattice along its plane, in the shortest repeat. PBEsol relaxed all its atoms, both as cut and from a shaken start with no symmetry. The shaken one ended no lower, to within 4 meV, so r²SCAN then relaxed the other. Longer repeats and other packings weren't searched, so it needn't be the lowest form, and a real film might reconstruct or break up. r²SCAN's relaxation has 0.1 eV of smearing, and k-points that span 40 Å or more. With those it also tried a start with parallel moments and one with mixed signs. No moment of 0.1 μB stayed that lowers the cell by 3 meV, so the final runs start with no spin.", "tests": "Our sums gave free electrons' exact conductance within 1% in one, two and three dimensions, but they can miscount at a node or a small gap, usually upwards, unless the mesh there is very fine. Several metals' bulk conductances are within about 1% of those that a second code, our DFT code, gave by another method, and CoSi's and CuAl2's within 3%. A finer mesh moved most tested bulks' by at most about 1%. In seven films, of Cu, Ru, Mo, NiAl, MoP, CoSi and NbAs, a cutoff of 600 eV, 5 Å more vacuum, denser k-points or a finer mesh for the bands moved r²SCAN's conductance by at most 1.1%, its excess energy by 0.4% and its work function by 0.03 eV (0.7%). ", "lab_check": "The conductance hasn't been checked against measurements. The work functions missed our check, on 24 clean faces of ten elements, in films of 1.5 nm or more, against Derry, Kern and Worth's recommended values (as arXiv:1902.07811 quotes them). On average r²SCAN's were 0.28 eV (5.9%) off, PBEsol's 0.20 eV (4.2%) and RPBE's 0.41 eV (8.7%), mostly too low, where our mark was 5%. Their changes between faces were 38 to 43% off, against a mark of 35%, though about 89% had the right sign.", "results": {"r²SCAN": {"ballistic_conductance_along": {"[001]": {"in_quanta_of_2e2_over_h_per_nm_of_width": 15.2, "per_area_of_the_cross_section_per_fOhm_m2": 1.02, "the_bulk's_per_fOhm_m2": 1.76, "over_the_bulk's": 0.577, "quanta_with_the_chemical_potential_shifted_by_eV": {"-0.2": 18.1, "-0.1": 16.9, "+0.1": 12.9, "+0.2": 12.0}, "conductivity_over_the_bulk's_if_all_states_had_one_lifetime": 0.471}, "[011]": {"in_quanta_of_2e2_over_h_per_nm_of_width": 15.0, "per_area_of_the_cross_section_per_fOhm_m2": 1.0, "the_bulk's_per_fOhm_m2": 1.7, "over_the_bulk's": 0.59, "quanta_with_the_chemical_potential_shifted_by_eV": {"-0.2": 17.5, "-0.1": 16.6, "+0.1": 12.8, "+0.2": 11.9}, "conductivity_over_the_bulk's_if_all_states_had_one_lifetime": 0.471}}, "density_of_states_at_the_chemical_potential_per_eV_and_atom_of_the_conductor": 1.01, "the_bulk's_density_of_states": 1.22, "work_function_eV": 3.81, "excess_energy_eV_per_atom": 0.523, "excess_energy_per_nominal_surface_J_m2": 2.68}, "PBEsol": {"lengths_scaled_by": 0.992, "ballistic_conductance_along": {"[001]": {"in_quanta_of_2e2_over_h_per_nm_of_width": 16.0, "per_area_of_the_cross_section_per_fOhm_m2": 1.08, "the_bulk's_per_fOhm_m2": 1.85, "over_the_bulk's": 0.584, "quanta_with_the_chemical_potential_shifted_by_eV": {"-0.2": 18.6, "-0.1": 17.4, "+0.1": 14.6, "+0.2": 12.6}, "conductivity_over_the_bulk's_if_all_states_had_one_lifetime": 0.469}, "[011]": {"in_quanta_of_2e2_over_h_per_nm_of_width": 16.0, "per_area_of_the_cross_section_per_fOhm_m2": 1.08, "the_bulk's_per_fOhm_m2": 1.79, "over_the_bulk's": 0.603, "quanta_with_the_chemical_potential_shifted_by_eV": {"-0.2": 17.9, "-0.1": 17.0, "+0.1": 14.5, "+0.2": 12.5}, "conductivity_over_the_bulk's_if_all_states_had_one_lifetime": 0.469}}, "density_of_states_at_the_chemical_potential_per_eV_and_atom_of_the_conductor": 1.08, "the_bulk's_density_of_states": 1.26, "work_function_eV": 3.9, "excess_energy_eV_per_atom": 0.541, "excess_energy_per_nominal_surface_J_m2": 2.81}, "RPBE": {"lengths_scaled_by": 1.0092, "ballistic_conductance_along": {"[001]": {"in_quanta_of_2e2_over_h_per_nm_of_width": 15.2, "per_area_of_the_cross_section_per_fOhm_m2": 1.01, "the_bulk's_per_fOhm_m2": 1.74, "over_the_bulk's": 0.58, "quanta_with_the_chemical_potential_shifted_by_eV": {"-0.2": 18.2, "-0.1": 16.9, "+0.1": 13.3, "+0.2": 11.9}, "conductivity_over_the_bulk's_if_all_states_had_one_lifetime": 0.474}, "[011]": {"in_quanta_of_2e2_over_h_per_nm_of_width": 15.1, "per_area_of_the_cross_section_per_fOhm_m2": 1.0, "the_bulk's_per_fOhm_m2": 1.68, "over_the_bulk's": 0.596, "quanta_with_the_chemical_potential_shifted_by_eV": {"-0.2": 17.6, "-0.1": 16.6, "+0.1": 13.3, "+0.2": 11.8}, "conductivity_over_the_bulk's_if_all_states_had_one_lifetime": 0.474}}, "density_of_states_at_the_chemical_potential_per_eV_and_atom_of_the_conductor": 1.1, "the_bulk's_density_of_states": 1.33, "work_function_eV": 3.67, "excess_energy_eV_per_atom": 0.469, "excess_energy_per_nominal_surface_J_m2": 2.36}, "PBEsol+SOC": {"lengths_scaled_by": 0.992, "ballistic_conductance_along": {"[001]": {"in_quanta_of_2e2_over_h_per_nm_of_width": 15.8, "per_area_of_the_cross_section_per_fOhm_m2": 1.06, "the_bulk's_per_fOhm_m2": 1.86, "over_the_bulk's": 0.571, "quanta_with_the_chemical_potential_shifted_by_eV": {"-0.2": 18.6, "-0.1": 17.5, "+0.1": 13.5, "+0.2": 11.3}, "conductivity_over_the_bulk's_if_all_states_had_one_lifetime": 0.437}, "[011]": {"in_quanta_of_2e2_over_h_per_nm_of_width": 15.5, "per_area_of_the_cross_section_per_fOhm_m2": 1.05, "the_bulk's_per_fOhm_m2": 1.8, "over_the_bulk's": 0.581, "quanta_with_the_chemical_potential_shifted_by_eV": {"-0.2": 17.8, "-0.1": 17.0, "+0.1": 13.3, "+0.2": 11.2}, "conductivity_over_the_bulk's_if_all_states_had_one_lifetime": 0.437}}, "density_of_states_at_the_chemical_potential_per_eV_and_atom_of_the_conductor": 1.13, "the_bulk's_density_of_states": 1.3}}, "agreement_on_the_conductance_per_area": {"[001]": {"range_across_methods_as_percent_of_their_mean": 7, "it_is": "below the bulk's in every method"}, "[011]": {"range_across_methods_as_percent_of_their_mean": 7, "it_is": "below the bulk's in every method"}}, "inside_the_film": {"about": "In r²SCAN. The shares of the conductance along [001] weigh each state by its projections on the atoms' spheres, which favour d orbitals.", "layers": 7, "spacings_of_the_top_layers_in_the_bulk_and_here_A": [[1.654, 1.443], [1.654, 1.656], [1.654, 1.693]], "percent_of_the_conductance_by_layer_from_the_top": [["Ta", 13.6], ["Ta", 12.1], ["Ta", 14.1], ["Ta", 20.4], ["Ta", 14.1], ["Ta", 12.1], ["Ta", 13.6]]}, "structure_in_r²SCAN": {"repeat_A": [[3.3087, 0.0, 0.0], [0.0, 3.3087, 0.0]], "currents'_directions": {"[001]": [1.0, 0.0, 0.0], "[011]": [0.707, -0.707, 0.0]}, "atoms_A": [["Ta", 0.0, 0.0, 7.658], ["Ta", 1.654, 1.654, 9.101], ["Ta", 0.0, 0.0, 10.757], ["Ta", 1.654, 1.654, 12.45], ["Ta", 0.0, 0.0, 14.143], ["Ta", 1.654, 1.654, 15.799], ["Ta", 0.0, 0.0, 17.242]]}, "run_times": ["r²SCAN relaxation of a bulk crystal, in VASP, 2 runs (1 atoms): 11 to 31 s each on 16 vCPUs (AMD EPYC, Intel Xeon).", "r²SCAN bands of a bulk crystal, in VASP (1 atoms): 319 s on 16 vCPUs (Intel Xeon).", "PBEsol relaxation of a bulk crystal, in VASP, 2 runs (1 atoms): 5 to 12 s each on 16 vCPUs (AMD EPYC, Intel Xeon).", "PBEsol bands of a bulk crystal, in VASP (1 atoms): 77 s on 16 vCPUs (AMD EPYC).", "RPBE relaxation of a bulk crystal, in VASP, 2 runs (1 atoms): 8 to 14 s each on 16 vCPUs (AMD EPYC).", "RPBE bands of a bulk crystal, in VASP (1 atoms): 88 s on 16 vCPUs (AMD EPYC).", "PBEsol bands with spin–orbit coupling of a bulk crystal, in VASP (1 atoms): 309 s on 16 vCPUs (Intel Xeon).", "PBEsol relaxation of a film, in VASP, 2 runs (7 atoms): 135 to 410 s each on 16 vCPUs (AMD EPYC).", "r²SCAN relaxation of a film, in VASP (7 atoms): 318 s on 16 vCPUs (AMD EPYC).", "r²SCAN single point of a film, in VASP, 2 runs (7 atoms): 397 to 495 s each on 16 vCPUs (AMD EPYC, Intel Xeon).", "r²SCAN bands of a film, in VASP (7 atoms): 2,502 s on 16 vCPUs (Intel Xeon).", "r²SCAN single point of a bulk crystal, in VASP (1 atoms): 56 s on 16 vCPUs (AMD EPYC).", "PBEsol bands of a film, in VASP (7 atoms): 1,218 s on 16 vCPUs (AMD EPYC).", "PBEsol single point of a bulk crystal, in VASP (1 atoms): 28 s on 16 vCPUs (Intel Xeon).", "RPBE bands of a film, in VASP (7 atoms): 795 s on 16 vCPUs (AMD EPYC).", "RPBE single point of a bulk crystal, in VASP (1 atoms): 21 s on 16 vCPUs (AMD EPYC).", "PBEsol bands with spin–orbit coupling of a film, in VASP (7 atoms): 3,618 s on 16 vCPUs (AMD EPYC)."]}